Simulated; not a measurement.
{"material": "amorphous SiO₂/largely crystalline HfO₂ with an oxide layer of 50% Ba and 50% Nb", "family": "dipole layers between amorphous silica and largely crystalline hafnia", "design": {"dopant": "Ba", "codopant": "Nb", "share": 50}, "added_cations_1e14_per_cm2": {"Ba": 3.63, "Nb": 3.63}, "method": "Learned potentials made this structure. NEP89 quenched the two films, and PET-MAD relaxed them, and then, with every mass set to 25 u, melted the middle of the stack at 5000 K, held it at 3200 K for 4.5 ps, cooled it to 1400 K in 9 ps and then to 100 K, and relaxed it. r²SCAN at 500 eV (PAW, Γ point, dipole correction) then relaxed it for up to 12 steps, towards 0.12 eV/Å. Atoms tagged 0 stayed where the potentials put them, and those tagged 2 moved as one body. The undoped stacks' and crystalline oxides' values were calculated beforehand in the DFT code, with the same PAW files. A threshold shift is the vacuum step of a blank, which is the same stack with a layer of HfO₂, less this stack's.", "check_against_measurements": "This method missed its check: for six elements, differences between mean shifts were 0.32 V off, where 0.25 was allowed and predicting no change gives 0.44. That supports a large change's direction, and not its size. The other quantities are unchecked. No measured shift was compared for Ba. No measured shift was compared for Nb.", "limits": "There is no silicon channel, gate metal or fixed charge, and the layer was put at the interface by hand. The potentials have no explicit long-range electrostatics. PET-MAD's energies favour large dipoles more than r²SCAN's do, so it probably exaggerates differences between layers. The slab's free faces can set its gap. The melt's height is fixed by an assumed volume for each oxide, which the added thickness mostly repeats.", "note": "This is one small glass. Its step scatters from glass to glass by 0.6 to 1.2 V, depending on the layer, so only the mean of many is a prediction. A state's shares are as the DFT code divides it among the atoms, and another division would give other shares.", "zero_of_the_shifts": "The blank only adds HfO₂ to HfO₂, which should shift nothing, yet its vacuum step lies 0.26 ± 0.05 V from that of the stack with no layer, for an unknown cause. So the zero of these shifts is unsure by about that much, and those from the blank were mostly more negative than the measured ones.", "threshold_shift_of_all_cells_V": {"mean": -0.804, "standard_error": 0.074, "cells": 128, "mean_from_the_stack_with_no_layer": -0.539}, "r2SCAN": {"vacuum_step_hafnia_less_silica_eV": -0.404, "slab_gap_eV": 4.16, "highest_filled_state_shares": {"Si": 0.0, "O": 0.95, "Hf": 0.02, "Ba": 0.0, "Nb": 0.02}, "lowest_empty_state_shares": {"Si": 0.0, "O": 0.32, "Hf": 0.07, "Ba": 0.02, "Nb": 0.6}, "threshold_shift_V": -1.124, "largest_force_left_eV_per_angstrom": 0.17, "dopants": {"Ba": {"effective_coordination_number": 5.96, "oxygen_bond_angstrom": 2.786, "share_of_its_oxygens_on_Si": 0.19, "share_of_its_oxygens_on_Hf": 0.57}, "Nb": {"effective_coordination_number": 4.52, "oxygen_bond_angstrom": 1.926, "share_of_its_oxygens_on_Si": 0.0, "share_of_its_oxygens_on_Hf": 0.67}}, "Si_O_Si_bridges": 47, "oxygens_on_one_Si": 2, "O_O_bonds": 0}, "structure_from_the_learned_potentials": {"cell_angstrom": [10.5, 10.5, 30.0], "elements": "Si O O O O O O O O O Si O Si O O Si Si Si O O O O Si O O O O O Si O O Si O O O Si Si O O O O O O O O Si O Si O O Si Si Si O Si Si Si Si O O Si O O Si O O O Si O O Si O O O Hf Hf Hf O O Hf Hf O O O O Hf O O O Hf O O Hf O O O Hf O O Hf Hf Hf O Hf O O O O Hf O Hf O O O Hf Hf O O O O Hf O Hf O Hf O O O O Hf O O O O O O O Hf O O O O Hf Hf O O O Ba Ba O Nb O O O Nb Ba O O O O O Nb Ba O O Nb", "tags": "1011111110001011000010010010010011111100010010001011111110001100110001112112111111112222111212121212212112212222211121222121221212221121112112221111111111111111111111", "positions_angstrom": [[9.245, 4.138, 12.281], [1.604, 3.578, 8.784], [8.882, 1.48, 10.046], [10.16, 3.887, 10.891], [8.196, 5.392, 12.061], [8.075, 9.566, 9.848], [7.761, 0.221, 12.129], [5.341, 4.878, 10.895], [5.6, 9.705, 10.856], [5.848, 6.997, 9.147], [1.526, 3.075, 7.251], [8.261, 9.441, 5.52], [8.742, 1.471, 11.678], [1.726, 1.472, 7.186], [9.764, 7.38, 12.176], [0.635, 8.119, 11.874], [8.939, 3.014, 6.166], [4.393, 4.19, 7.193], [9.164, 0.213, 7.643], [5.529, 4.785, 6.135], [4.076, 1.28, 10.412], [5.599, 0.946, 6.349], [9.341, 0.075, 6.026], [2.653, 1.665, 15.993], [7.541, 5.536, 7.704], [2.897, 3.779, 6.588], [4.474, 2.884, 12.466], [0.413, 10.182, 5.764], [8.28, 0.438, 8.964], [1.909, 7.31, 12.454], [4.138, 5.215, 8.426], [7.196, 8.347, 6.152], [1.571, 5.501, 10.581], [7.282, 8.031, 11.897], [1.026, 0.359, 10.314], [1.008, 0.488, 11.963], [1.577, 9.486, 9.616], [5.711, 4.95, 13.702], [1.435, 9.415, 8.004], [3.192, 10.084, 6.115], [8.231, 4.339, 5.463], [10.229, 1.382, 12.322], [5.116, 2.912, 7.889], [6.744, 0.899, 8.678], [8.411, 6.771, 9.879], [7.1, 5.345, 6.145], [7.702, 2.66, 7.19], [7.386, 6.855, 8.648], [3.068, 9.36, 10.231], [7.171, 6.848, 5.465], [1.173, 3.963, 10.31], [4.793, 5.916, 9.744], [3.352, 2.058, 11.639], [8.178, 2.862, 12.259], [4.38, 10.256, 9.946], [8.397, 6.872, 11.496], [7.167, 9.511, 11.197], [1.708, 10.411, 6.747], [7.702, 8.119, 7.682], [9.097, 1.572, 5.374], [4.851, 4.491, 12.451], [3.377, 5.247, 12.633], [4.488, 10.1, 8.344], [6.295, 1.896, 7.487], [0.74, 8.265, 10.256], [0.711, 9.54, 12.602], [5.653, 8.899, 6.17], [4.717, 10.113, 6.735], [10.487, 3.394, 6.677], [2.209, 3.079, 11.163], [2.638, 6.196, 11.553], [3.74, 6.829, 10.558], [4.676, 5.931, 24.625], [1.138, 5.853, 20.961], [5.089, 5.797, 19.158], [6.114, 9.434, 23.099], [10.374, 2.417, 19.23], [5.011, 0.139, 14.805], [0.724, 7.617, 19.198], [7.817, 0.722, 20.55], [2.329, 7.586, 20.495], [5.376, 9.574, 17.202], [6.411, 4.18, 18.944], [6.365, 5.887, 20.916], [2.234, 5.933, 24.574], [0.864, 2.433, 23.093], [9.926, 9.433, 24.625], [5.0, 0.684, 22.807], [3.662, 2.416, 20.679], [5.124, 2.455, 19.195], [8.912, 9.412, 20.827], [10.248, 7.683, 22.811], [5.162, 9.596, 19.212], [5.001, 7.682, 22.812], [3.657, 5.989, 20.616], [10.25, 4.184, 22.809], [10.312, 9.486, 19.296], [2.234, 2.433, 24.567], [5.406, 2.07, 16.992], [8.78, 4.181, 24.202], [6.117, 2.433, 23.104], [7.782, 4.194, 20.453], [9.926, 5.932, 24.625], [7.676, 7.768, 20.532], [3.597, 9.321, 20.498], [5.0, 4.182, 22.811], [2.275, 0.68, 22.612], [8.916, 2.431, 20.776], [0.865, 5.934, 23.099], [2.234, 9.436, 24.572], [3.528, 4.18, 24.199], [7.485, 2.436, 24.581], [7.528, 4.178, 22.618], [3.91, 0.748, 18.818], [2.502, 4.193, 20.465], [10.289, 5.708, 18.77], [7.527, 0.688, 22.618], [1.15, 2.397, 20.904], [7.527, 7.682, 22.617], [4.675, 9.432, 24.623], [3.528, 0.681, 24.197], [1.127, 4.164, 18.966], [6.114, 5.932, 23.101], [6.149, 7.675, 19.086], [3.529, 7.681, 24.201], [7.484, 9.436, 24.572], [6.359, 9.461, 20.959], [2.278, 4.184, 22.613], [1.122, 9.465, 20.95], [8.779, 7.682, 24.201], [9.928, 2.431, 24.622], [10.248, 0.682, 22.807], [8.477, 8.405, 18.546], [2.8, 7.23, 15.653], [4.675, 2.43, 24.626], [0.178, 2.229, 17.179], [1.185, 0.611, 18.948], [2.549, 0.664, 20.468], [7.485, 5.934, 24.574], [6.376, 2.488, 20.919], [8.836, 6.113, 20.243], [2.277, 7.682, 22.617], [0.865, 9.433, 23.097], [8.78, 0.682, 24.202], [9.114, 3.987, 18.866], [6.451, 0.714, 19.08], [7.419, 8.188, 15.747], [4.992, 7.875, 14.577], [1.284, 4.156, 15.387], [0.401, 9.246, 17.265], [1.969, 7.821, 17.125], [3.894, 4.15, 18.849], [3.276, 7.47, 18.515], [5.81, 6.177, 17.103], [1.109, 0.616, 16.603], [8.003, 0.12, 16.471], [2.736, 9.751, 16.671], [10.064, 4.263, 13.629], [9.134, 0.683, 18.9], [8.655, 5.96, 17.243], [2.45, 1.008, 12.518], [7.401, 7.286, 17.319], [6.776, 4.115, 15.804], [0.002, 0.427, 15.246], [0.84, 6.232, 17.065], [4.306, 0.573, 16.378]]}, "structure_after_r2SCAN": {"cell_angstrom": [10.5, 10.5, 30.0], "elements": "Si O O O O O O O O O Si O Si O O Si Si Si O O O O Si O O O O O Si O O Si O O O Si Si O O O O O O O O Si O Si O O Si Si Si O Si Si Si Si O O Si O O Si O O O Si O O Si O O O Hf Hf Hf O O Hf Hf O O O O Hf O O O Hf O O Hf O O O Hf O O Hf Hf Hf O Hf O O O O Hf O Hf O O O Hf Hf O O O O Hf O Hf O Hf O O O O Hf O O O O O O O Hf O O O O Hf Hf O O O Ba Ba O Nb O O O Nb Ba O O O O O Nb Ba O O Nb", "tags": "1011111110001011000010010010010011111100010010001011111110001100110001112112111111112222111212121212212112212222211121222121221212221121112112221111111111111111111111", "positions_angstrom": [[9.227, 4.12, 12.217], [1.604, 3.578, 8.784], [8.886, 1.498, 10.01], [10.15, 3.892, 10.847], [8.162, 5.359, 11.991], [8.088, 9.562, 9.832], [7.793, 0.2, 12.098], [5.343, 4.794, 10.8], [5.609, 9.686, 10.828], [5.848, 6.997, 9.147], [1.526, 3.075, 7.251], [8.261, 9.441, 5.52], [8.747, 1.459, 11.633], [1.726, 1.472, 7.186], [9.77, 7.289, 12.143], [0.632, 8.036, 11.822], [8.939, 3.014, 6.166], [4.393, 4.19, 7.193], [9.164, 0.213, 7.643], [5.529, 4.785, 6.135], [4.056, 1.256, 10.365], [5.599, 0.946, 6.349], [9.341, 0.075, 6.026], [3.106, 1.664, 15.44], [7.541, 5.536, 7.704], [2.897, 3.779, 6.588], [4.467, 2.826, 12.418], [0.413, 10.182, 5.764], [8.28, 0.438, 8.964], [1.891, 7.236, 12.43], [4.138, 5.215, 8.426], [7.196, 8.347, 6.152], [1.62, 5.453, 10.57], [7.293, 8.015, 11.857], [1.007, 0.303, 10.315], [0.991, 0.429, 11.977], [1.572, 9.446, 9.614], [5.842, 4.92, 13.513], [1.435, 9.415, 8.004], [3.192, 10.084, 6.115], [8.231, 4.339, 5.463], [10.226, 1.373, 12.272], [5.116, 2.912, 7.889], [6.744, 0.899, 8.678], [8.435, 6.773, 9.85], [7.1, 5.345, 6.145], [7.702, 2.66, 7.19], [7.386, 6.855, 8.648], [3.069, 9.315, 10.222], [7.171, 6.848, 5.465], [1.179, 3.932, 10.308], [4.802, 5.904, 9.73], [3.339, 1.995, 11.616], [8.16, 2.838, 12.217], [4.368, 10.226, 9.942], [8.397, 6.844, 11.463], [7.171, 9.504, 11.17], [1.708, 10.411, 6.747], [7.702, 8.119, 7.682], [9.097, 1.572, 5.374], [4.893, 4.413, 12.366], [3.419, 5.171, 12.585], [4.488, 10.1, 8.344], [6.295, 1.896, 7.487], [0.75, 8.189, 10.206], [0.655, 9.461, 12.527], [5.653, 8.899, 6.17], [4.717, 10.113, 6.735], [10.487, 3.394, 6.677], [2.164, 3.011, 11.177], [2.673, 6.156, 11.549], [3.78, 6.815, 10.582], [5.137, 5.854, 23.908], [1.577, 5.761, 20.182], [5.614, 5.706, 18.435], [6.575, 9.357, 22.381], [10.836, 2.348, 18.566], [5.332, 0.098, 14.066], [1.265, 7.622, 18.528], [8.262, 0.645, 19.842], [2.866, 7.567, 19.794], [5.826, 9.514, 16.462], [6.93, 4.077, 18.201], [6.82, 5.789, 20.19], [2.695, 5.856, 23.856], [1.325, 2.356, 22.376], [10.387, 9.356, 23.907], [5.461, 0.607, 22.09], [4.148, 2.344, 19.962], [5.612, 2.356, 18.465], [9.385, 9.353, 20.162], [10.71, 7.606, 22.093], [5.604, 9.487, 18.482], [5.462, 7.605, 22.094], [4.12, 5.929, 19.861], [10.711, 4.107, 22.092], [10.768, 9.435, 18.629], [2.695, 2.356, 23.849], [5.905, 1.979, 16.309], [9.241, 4.105, 23.484], [6.578, 2.356, 22.386], [8.257, 4.123, 19.756], [10.387, 5.856, 23.907], [8.157, 7.721, 19.833], [4.085, 9.275, 19.849], [5.461, 4.105, 22.093], [2.736, 0.604, 21.894], [9.373, 2.353, 20.087], [1.326, 5.857, 22.381], [2.695, 9.36, 23.854], [3.989, 4.104, 23.482], [7.946, 2.359, 23.863], [7.989, 4.102, 21.9], [4.372, 0.656, 18.121], [3.021, 4.104, 19.748], [10.877, 5.641, 18.274], [7.988, 0.611, 21.9], [1.63, 2.319, 20.211], [7.988, 7.606, 21.9], [5.136, 9.355, 23.905], [3.989, 0.604, 23.479], [1.671, 4.034, 18.245], [6.575, 5.855, 22.383], [6.653, 7.611, 18.379], [3.99, 7.604, 23.483], [7.946, 9.359, 23.854], [6.814, 9.386, 20.241], [2.739, 4.108, 21.895], [1.598, 9.43, 20.256], [9.24, 7.605, 23.483], [10.389, 2.354, 23.904], [10.71, 0.605, 22.089], [8.988, 8.346, 17.895], [3.149, 7.143, 15.035], [5.136, 2.353, 23.908], [0.562, 2.167, 16.525], [1.655, 0.549, 18.245], [3.021, 0.605, 19.77], [7.946, 5.857, 23.856], [6.845, 2.401, 20.192], [9.304, 6.057, 19.614], [2.738, 7.606, 21.899], [1.326, 9.356, 22.38], [9.241, 0.605, 23.484], [9.65, 3.967, 18.241], [6.916, 0.597, 18.353], [7.964, 8.137, 15.09], [5.431, 7.754, 14.174], [1.688, 4.144, 14.995], [0.825, 9.201, 16.577], [2.386, 7.809, 16.492], [4.409, 4.074, 18.136], [3.81, 7.557, 17.824], [6.319, 6.13, 16.424], [1.577, 0.579, 15.98], [8.478, 0.082, 15.793], [3.178, 9.704, 15.98], [9.983, 4.224, 13.594], [9.596, 0.619, 18.224], [9.157, 5.887, 16.587], [2.464, 0.915, 12.472], [7.942, 7.215, 16.648], [7.439, 4.021, 15.287], [0.493, 0.433, 14.602], [1.304, 6.172, 16.536], [4.751, 0.529, 15.679]]}, "run_times": ["melt and quench of 2 cells with the learned potential PET-MAD, 64 runs (166 atoms): 2,887 to 5,037 s each on 4 vCPUs (AMD EPYC, Intel Xeon).", "r²SCAN relaxation, 128 runs (166 atoms): 111 to 1,310 s each on 16 vCPUs (AMD EPYC, Intel Xeon).", "HSE06 single point, 4 runs (166 atoms): 377 to 458 s each on 16 vCPUs (AMD EPYC)."]}